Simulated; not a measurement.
{"material": "amorphous Hf₈₀Zr₂₀ oxynitride with 50% N", "nominal_atomic_percent": {"Hf": 30.77, "N": 30.77, "O": 30.77, "Zr": 7.69}, "how_its_cells_were_made": "The learned potential PET-MAD-S 1.6 cooled 6 melts of about 104 atoms (starting temperature 4100 to 4500 K) at 97 to 290 K/ps, with its pressure corrected to DFT's, to 45% of their starting temperature, and then to 300 K in a few ps. VASP, in r²SCAN+rVV10 without spin, then relaxed each glass's atoms and volume at 0 K. Springs kept the hot anions from pairing. So fast a quench leaves more disorder than a real glass has, and the composition may really crystallise or unmix.", "cell": "Number 1 of 6. One cell's values scatter about the glass's.", "atoms_in_the_cell": {"Hf": 32, "N": 32, "O": 32, "Zr": 8}, "structure": {"method": "A learned potential's quench, last relaxed in r²SCAN+rVV10 by our DFT code.", "cubic_cell_side_angstrom": 10.991, "positions_angstrom": {"Hf": [[2.33, 9.54, 5.55], [1.52, 8.06, 8.34], [2.01, 1.3, 9.27], [4.46, 6.11, 8.96], [8.13, 1.95, 5.2], [7.54, 7.84, 7.97], [4.56, 0.79, 5.83], [9.88, 6.19, 9.17], [6.08, 0.52, 2.59], [8.04, 5.03, 5.97], [3.32, 3.7, 6.06], [4.47, 9.43, 8.27], [4.45, 6.88, 5.71], [0.39, 3.69, 0.88], [2.25, 9.44, 0.48], [7.04, 9.72, 5.17], [3.03, 6.02, 2.85], [6.06, 8.48, 0.23], [9.28, 6.2, 1.37], [7.8, 4.04, 9.02], [2.57, 0.76, 3.27], [3.47, 3.04, 1.25], [10.15, 9.95, 5.94], [0.45, 6.19, 5.73], [4.56, 8.73, 3.15], [1.19, 4.07, 8.27], [0.91, 8.22, 3.1], [1.73, 6.36, 0.02], [4.66, 0.35, 10.95], [7.23, 0.05, 8.39], [5.93, 5.12, 3.46], [4.89, 2.66, 8.7]], "N": [[0.52, 6.34, 7.84], [3.82, 10.48, 4.36], [9.86, 2.28, 4.1], [6.57, 0.22, 0.56], [8.27, 3.22, 6.82], [8.75, 0.48, 6.58], [4.11, 1.16, 1.97], [4.34, 9.48, 1.07], [7.55, 5.36, 2.18], [5.77, 4.42, 9.31], [9.15, 0.2, 9.35], [7.5, 2.0, 9.08], [5.01, 6.81, 2.79], [9.51, 10.53, 1.1], [5.37, 6.69, 10.74], [2.2, 4.75, 1.35], [6.61, 9.58, 3.05], [2.93, 2.92, 7.99], [1.34, 10.2, 2.3], [1.3, 2.36, 2.58], [5.06, 4.06, 1.87], [3.77, 2.17, 10.43], [2.24, 7.59, 1.63], [8.41, 8.73, 6.37], [0.88, 8.25, 10.26], [10.05, 7.73, 2.48], [1.27, 4.23, 6.05], [8.18, 5.9, 7.83], [10.86, 5.58, 10.96], [6.4, 9.24, 9.31], [2.95, 7.84, 4.35], [10.2, 4.56, 2.41]], "O": [[5.93, 10.37, 6.81], [7.89, 7.92, 0.87], [6.41, 0.81, 4.73], [7.71, 3.27, 0.41], [3.92, 5.01, 4.49], [2.56, 5.38, 9.42], [3.9, 5.44, 7.06], [5.27, 0.61, 8.85], [7.36, 3.68, 4.27], [7.83, 1.44, 2.58], [3.3, 10.77, 7.04], [3.21, 10.43, 9.71], [1.19, 5.91, 3.84], [10.03, 3.97, 8.77], [0.57, 1.82, 7.93], [5.14, 2.59, 6.62], [9.79, 5.41, 5.14], [3.2, 2.04, 4.86], [8.27, 5.56, 10.46], [9.19, 8.11, 9.22], [9.97, 2.14, 1.18], [0.59, 9.58, 7.44], [3.12, 8.23, 6.95], [6.29, 5.87, 5.39], [0.42, 8.25, 5.2], [9.31, 10.27, 4.01], [0.93, 10.98, 10.5], [5.46, 7.45, 7.64], [1.16, 2.9, 10.17], [5.57, 8.44, 5.12], [3.4, 7.94, 9.39], [0.88, 10.87, 4.9]], "Zr": [[10.52, 0.73, 2.66], [0.35, 3.68, 4.01], [6.31, 5.03, 0.46], [8.26, 1.25, 0.14], [8.61, 9.17, 2.3], [10.25, 9.78, 10.3], [8.48, 3.43, 2.44], [9.57, 1.86, 7.99]]}}, "density": {"method": "The volume that VASP's r²SCAN+rVV10 gave after the learned potential's quench.", "known_error": "It was 4% from the measured density (root mean square) in 45 oxide glasses and dense films.", "g_per_cm3": 9.26}, "thermal_conductivity": {"method": "Calculated by the harmonic theory of Allen and Feldman, in r²SCAN+rVV10 without spin, by our plane-wave PAW DFT code. That relaxed the cell's atoms again at its volume, to 0.003 eV/Å, and found its force constants by perturbation theory, at 500 eV and Γ. They were interpolated to 4×4×4 wavevectors, with the long-ranged forces of the Born charges. A mode's diffusivity sums its couplings to the others by the heat flux, and we gave that sum's delta function a Gaussian's standard deviation of 1.1 meV, which is four spacings of the lower half of the modes. The modes have Bose–Einstein statistics, and the structure is frozen at every temperature. Anharmonicity, the long free paths of sound waves, any electrons' heat and a film's interfaces are left out.", "known_error": "It usually reads low, and it failed its check on films. For about 55 bulk oxide glasses at room temperature, it gave a median 0.8 of the measured value, and 0.65 to 1.1 for eight in ten. About a quarter of those were measured as diffusivities, which we multiplied by our own heat capacities. For 19 oxide and nitride films the median was 0.8 too, but that range was 0.5 to 1.6, and it predicted the changes between one laboratory's films no better than assuming none. In–Zn and In–Ga–Zn oxides read 0.45 to 0.75, and no oxide of Hf or Zr could be checked. Other temperatures are nearly unchecked, and the cold values can be much lower still, as Si₃N₄'s was at 100 K.", "at_300_k_w_per_m_k": 0.838, "along_x_y_and_z_at_300_k_w_per_m_k": [0.828, 0.858, 0.829], "by_temperature_w_per_m_k": {"100 K": 0.427, "150 K": 0.578, "200 K": 0.693, "250 K": 0.777, "300 K": 0.838, "400 K": 0.915, "500 K": 0.958, "600 K": 0.984}}, "dielectric_response": {"method": "Perturbation theory in r²SCAN+rVV10 by our DFT code, on a shifted 2×2×2 mesh, with the ions' part from the harmonic modes at Γ. One soft mode can dominate that part in a cell.", "known_error": "These weren't themselves checked against measurements. In 356 oxide cells both constants were a median 2% above those of a method in VASP, whose static constant erred by about 25% against measured oxides. That one was 1.6 to 1.8 times too high for five of nine films with much La or Zr, and only 0.4 to 0.6 of the four highest measured constants, those of Nb₂O₅, SrTa₂O₆, LaLuO₃ and a bismuth borate.", "electronic_dielectric_constant": 6.24, "static_dielectric_constant": 27.7, "mean_born_charges_e": {"Hf": 4.97, "N": -3.4, "O": -2.78, "Zr": 4.83}}, "notes_on_the_results": {"remarks": ["3 of the 6 melts showed Bragg peaks at first, and ended amorphous only when cooled again, faster."]}, "run_times": ["r²SCAN+rVV10 relaxation, perturbation theory with a field and Allen–Feldman sums in our DFT code (104 atoms): 1,161 s on 16 vCPUs (AMD EPYC)."]}